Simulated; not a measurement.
{"material": "amorphous SiO₂/largely crystalline HfO₂ with an oxide layer of 50% Gd and 50% Ho", "family": "dipole layers between amorphous silica and largely crystalline hafnia", "design": {"dopant": "Ho", "codopant": "Gd", "share": 50}, "added_cations_1e14_per_cm2": {"Gd": 3.63, "Ho": 3.63}, "method": "Learned potentials made this structure. NEP89 quenched the two films, and PET-MAD relaxed them, and then, with every mass set to 25 u, melted the middle of the stack at 5000 K, held it at 3200 K for 4.5 ps, cooled it to 1400 K in 9 ps and then to 100 K, and relaxed it. r²SCAN in VASP at 420 eV (PAW, Γ point, dipole correction) then relaxed it for up to 12 steps, towards 0.12 eV/Å. Atoms tagged 0 stayed where the potentials put them, and those tagged 2 moved as one body. A threshold shift is the vacuum step of a blank, which is the same stack with a layer of HfO₂, less this stack's. The learned potential is poor for open 4f shells, so it melted Y in place of Gd, and only the DFT relaxation tells the two apart. There Gd is trivalent, with its 4f electrons held in the core, so their levels are left out of the gap. The learned potential is poor for open 4f shells, so it melted Y in place of Ho, and only the DFT relaxation tells the two apart. There Ho is trivalent, with its 4f electrons held in the core, so their levels are left out of the gap. Our DFT code has no PAW file of Eu, Gd or Yb with 4f in the core, so VASP calculated these cells. The undoped ones are our DFT code's.", "check_against_measurements": "This method missed its check: for six elements, differences between mean shifts were 0.32 V off, where 0.25 was allowed and predicting no change gives 0.44. That supports a large change's direction, and not its size. The other quantities are unchecked. Measured with Gd alone, in other stacks: about −0.35 V from a cap of unknown dose, though +0.11 V without the gate's silicon overlayer (Caraveo-Frescas et al., Applied Physics Letters, 2012). No measured shift was compared for Ho.", "limits": "There is no silicon channel, gate metal or fixed charge, and the layer was put at the interface by hand. The potentials have no explicit long-range electrostatics. PET-MAD's energies favour large dipoles more than r²SCAN's do, so it probably exaggerates differences between layers. The slab's free faces can set its gap. The melt's height is fixed by an assumed volume for each oxide, which the added thickness mostly repeats.", "note": "This is one small glass. Its step scatters from glass to glass by 0.6 to 1.2 V, depending on the layer, so only the mean of many is a prediction. A state's shares are of its weight inside VASP's PAW spheres, and another division would give other shares.", "caution": "Some of these results are doubtful; see the notes after them.", "zero_of_the_shifts": "The blank only adds HfO₂ to HfO₂, which should shift nothing, yet its vacuum step lies 0.26 ± 0.05 V from that of the stack with no layer, for an unknown cause. So the zero of these shifts is unsure by about that much, and those from the blank were mostly more negative than the measured ones.", "threshold_shift_of_all_cells_V": {"mean": -0.358, "standard_error": 0.07, "cells": 127, "mean_from_the_stack_with_no_layer": -0.099}, "r2SCAN": {"vacuum_step_hafnia_less_silica_eV": -0.627, "slab_gap_eV": 4.357, "highest_filled_state_shares": {"O": 0.95, "Si": 0.01, "Hf": 0.01, "Gd": 0.02, "Ho": 0.01}, "lowest_empty_state_shares": {"O": 0.24, "Si": 0.02, "Hf": 0.27, "Gd": 0.25, "Ho": 0.22}, "threshold_shift_V": -0.835, "largest_force_left_eV_per_angstrom": 0.704, "dopants": {"Gd": {"effective_coordination_number": 5.58, "oxygen_bond_angstrom": 2.312, "share_of_its_oxygens_on_Si": 0.15, "share_of_its_oxygens_on_Hf": 0.8}, "Ho": {"effective_coordination_number": 5.35, "oxygen_bond_angstrom": 2.239, "share_of_its_oxygens_on_Si": 0.12, "share_of_its_oxygens_on_Hf": 0.76}}, "Si_O_Si_bridges": 45, "oxygens_on_one_Si": 6, "O_O_bonds": 0}, "structure_from_the_learned_potentials": {"cell_angstrom": [10.5, 10.5, 29.0], "elements": "O Si O O O O O O O O O O O Si Si Si O O Si Si O O O O Si Si O Si Si O Si O Si O O O O Si O Si Si O O O Si O O O O O Si O O O O O O O Si O Si O Si O O Si Si Si Si O O O Hf O O Hf Hf O O O O O O O O O O O O Hf O O O Hf O Hf O O O O O O Hf O Hf O O Hf Hf Hf O O Hf O O O Hf Hf O O O O Hf O Hf Hf O Hf O Hf O Hf O O Hf Hf O O O Hf O O O Hf O O O O Gd Ho O Ho O O O Gd O Ho Gd O O Gd Ho O", "tags": "01100111000100001100110111110001100100111000001010010110000111100011001111121122222111212221111211212221112211212222112211212122112221122211121211111111111111111111", "positions_angstrom": [[9.02, 7.674, 6.032], [9.076, 6.04, 13.066], [3.222, 7.516, 10.629], [6.569, 7.898, 8.642], [5.704, 0.952, 7.684], [2.581, 8.976, 12.697], [7.604, 5.814, 12.451], [2.419, 1.746, 9.762], [7.184, 9.766, 6.094], [5.627, 4.313, 5.466], [6.888, 3.154, 7.351], [1.693, 5.373, 10.374], [9.786, 10.264, 5.992], [10.114, 6.482, 6.37], [3.222, 9.884, 6.312], [6.782, 3.162, 5.722], [9.072, 5.691, 14.664], [0.386, 9.963, 14.311], [4.653, 4.762, 6.732], [9.652, 3.538, 6.006], [5.803, 6.083, 10.435], [0.569, 7.607, 10.487], [3.261, 10.345, 7.864], [5.594, 2.656, 9.741], [6.06, 5.57, 11.96], [1.922, 6.908, 9.902], [2.128, 9.776, 10.101], [9.885, 8.276, 11.347], [9.175, 4.836, 8.628], [6.327, 1.685, 5.232], [5.993, 0.391, 6.16], [7.015, 10.026, 10.232], [3.121, 9.04, 11.21], [0.166, 2.249, 5.865], [3.303, 5.57, 6.307], [7.506, 7.424, 16.328], [5.41, 5.811, 7.698], [2.508, 6.942, 6.724], [4.559, 9.792, 11.06], [5.265, 2.646, 11.309], [7.712, 8.847, 9.345], [2.224, 7.022, 8.317], [3.272, 8.268, 6.232], [9.987, 6.098, 7.962], [8.67, 9.215, 6.522], [1.891, 0.118, 5.691], [8.562, 8.024, 10.448], [4.352, 3.371, 7.568], [5.986, 1.328, 11.949], [10.084, 5.055, 5.56], [0.534, 0.724, 6.394], [9.778, 4.358, 10.028], [1.067, 7.062, 6.013], [1.659, 0.932, 12.355], [5.898, 3.938, 12.006], [8.748, 9.251, 8.144], [8.274, 3.358, 5.151], [9.363, 3.619, 7.59], [5.638, 2.512, 8.157], [3.722, 2.541, 11.812], [6.058, 10.167, 11.555], [5.051, 6.18, 13.06], [0.478, 4.571, 11.077], [4.597, 10.316, 5.592], [0.81, 0.624, 8.024], [6.348, 6.304, 8.897], [2.229, 2.066, 11.348], [0.248, 0.265, 12.879], [2.168, 0.381, 8.914], [7.698, 5.417, 8.892], [6.437, 9.618, 12.999], [10.261, 5.128, 12.429], [0.505, 7.452, 18.459], [9.237, 6.614, 19.331], [5.665, 8.815, 18.044], [2.109, 0.775, 23.417], [3.86, 7.403, 18.465], [5.06, 2.095, 15.998], [3.858, 7.174, 23.848], [3.858, 9.981, 23.789], [7.356, 9.983, 23.797], [7.36, 1.924, 23.847], [3.858, 4.731, 23.794], [7.368, 0.61, 19.149], [7.343, 3.842, 20.262], [5.711, 3.332, 18.163], [9.098, 4.778, 21.841], [7.433, 8.717, 20.191], [9.107, 7.499, 22.033], [9.107, 0.777, 23.419], [5.607, 10.026, 21.835], [5.545, 5.047, 15.764], [0.306, 3.351, 15.652], [5.61, 10.071, 19.7], [2.149, 6.701, 14.391], [2.108, 6.026, 23.421], [5.739, 6.617, 19.316], [0.643, 5.345, 17.907], [9.097, 10.026, 21.835], [8.881, 3.124, 18.134], [7.356, 4.734, 23.802], [5.607, 4.778, 21.84], [5.609, 0.776, 23.421], [7.75, 3.254, 15.477], [5.554, 4.638, 19.654], [2.169, 6.648, 19.475], [3.858, 1.922, 23.847], [0.359, 3.362, 22.321], [9.4, 2.283, 14.941], [2.17, 4.629, 19.488], [2.106, 4.773, 21.839], [0.222, 0.738, 19.176], [3.86, 8.611, 22.318], [2.109, 2.247, 22.029], [5.608, 7.499, 22.036], [2.106, 10.022, 21.834], [3.961, 5.95, 14.742], [9.048, 4.574, 19.506], [0.356, 9.981, 23.787], [0.359, 7.174, 23.847], [3.979, 8.697, 20.152], [0.294, 8.776, 20.134], [0.359, 8.611, 22.317], [7.09, 0.036, 15.703], [7.358, 3.367, 22.324], [9.144, 10.118, 19.703], [7.36, 7.175, 23.849], [3.859, 3.362, 22.321], [0.368, 3.698, 20.054], [7.454, 5.256, 16.009], [0.36, 1.922, 23.846], [9.107, 6.028, 23.424], [5.61, 2.249, 22.035], [7.61, 5.376, 17.959], [7.49, 7.424, 18.532], [5.609, 6.027, 23.425], [9.108, 2.25, 22.033], [0.357, 4.732, 23.792], [4.192, 9.951, 14.957], [4.078, 3.527, 16.941], [3.846, 3.757, 20.283], [2.108, 7.496, 22.031], [4.168, 0.718, 19.227], [7.358, 8.616, 22.321], [9.059, 8.921, 18.062], [10.149, 9.821, 11.698], [2.247, 8.7, 17.992], [9.673, 1.45, 13.176], [2.288, 8.845, 14.791], [5.748, 8.768, 15.877], [1.14, 3.211, 11.554], [7.097, 1.872, 17.325], [2.427, 3.06, 18.035], [3.867, 5.29, 18.223], [9.573, 7.566, 12.798], [0.806, 5.518, 15.672], [4.053, 7.363, 16.223], [0.336, 2.419, 17.8], [9.234, 9.275, 15.887], [0.276, 7.685, 16.389], [9.55, 0.982, 16.397], [2.242, 10.233, 19.597], [5.566, 0.904, 14.284], [2.943, 4.439, 15.495]]}, "structure_after_r2SCAN": {"cell_angstrom": [10.5, 10.5, 29.0], "elements": "O Si O O O O O O O O O O O Si Si Si O O Si Si O O O O Si Si O Si Si O Si O Si O O O O Si O Si Si O O O Si O O O O O Si O O O O O O O Si O Si O Si O O Si Si Si Si O O O Hf O O Hf Hf O O O O O O O O O O O O Hf O O O Hf O Hf O O O O O O Hf O Hf O O Hf Hf Hf O O Hf O O O Hf Hf O O O O Hf O Hf Hf O Hf O Hf O Hf O O Hf Hf O O O Hf O O O Hf O O O O Gd Ho O Ho O O O Gd O Ho Gd O O Gd Ho O", "tags": "01100111000100001100110111110001100100111000001010010110000111100011001111121122222111212221111211212221112211212222112211212122112221122211121211111111111111111111", "positions_angstrom": [[9.02, 7.674, 6.032], [9.174, 6.005, 13.018], [3.265, 7.547, 10.608], [6.569, 7.898, 8.642], [5.704, 0.952, 7.684], [2.624, 9.041, 12.663], [7.807, 5.729, 12.227], [2.516, 1.764, 9.689], [7.184, 9.766, 6.094], [5.627, 4.313, 5.466], [6.888, 3.154, 7.351], [1.794, 5.356, 10.326], [9.786, 10.264, 5.992], [10.114, 6.482, 6.37], [3.222, 9.884, 6.312], [6.782, 3.162, 5.722], [9.158, 5.552, 14.576], [0.607, 10.097, 14.218], [4.653, 4.762, 6.732], [9.652, 3.538, 6.006], [5.803, 6.046, 10.402], [0.584, 7.534, 10.481], [3.261, 10.345, 7.864], [5.676, 2.713, 9.728], [6.225, 5.571, 11.89], [1.974, 6.908, 9.9], [2.12, 9.772, 10.08], [9.932, 8.258, 11.334], [9.175, 4.836, 8.628], [6.327, 1.685, 5.232], [5.993, 0.391, 6.16], [7.039, 10.051, 10.169], [3.149, 9.075, 11.186], [0.166, 2.249, 5.865], [3.303, 5.57, 6.307], [7.804, 7.387, 16.045], [5.41, 5.811, 7.698], [2.508, 6.942, 6.724], [4.579, 9.842, 10.992], [5.352, 2.68, 11.288], [7.727, 8.84, 9.337], [2.224, 7.022, 8.317], [3.272, 8.268, 6.232], [9.987, 6.098, 7.962], [8.67, 9.215, 6.522], [1.891, 0.118, 5.691], [8.587, 8.044, 10.452], [4.352, 3.371, 7.568], [6.045, 1.324, 11.88], [10.084, 5.055, 5.56], [0.534, 0.724, 6.394], [9.82, 4.397, 10.027], [1.067, 7.062, 6.013], [1.815, 0.953, 12.233], [5.969, 3.956, 12.03], [8.748, 9.251, 8.144], [8.274, 3.358, 5.151], [9.363, 3.619, 7.59], [5.638, 2.512, 8.157], [3.803, 2.614, 11.746], [6.084, 10.162, 11.485], [5.352, 6.382, 12.966], [0.564, 4.585, 11.027], [4.597, 10.316, 5.592], [0.81, 0.624, 8.024], [6.348, 6.304, 8.897], [2.335, 2.117, 11.265], [0.425, 0.28, 12.753], [2.168, 0.381, 8.914], [7.698, 5.417, 8.892], [6.5, 9.536, 12.891], [10.443, 5.177, 12.411], [0.844, 7.633, 18.036], [9.611, 6.826, 18.851], [6.053, 8.974, 17.537], [2.493, 1.0, 22.92], [4.192, 7.589, 18.051], [5.256, 2.088, 15.84], [4.242, 7.399, 23.352], [4.242, 10.206, 23.293], [7.741, 10.208, 23.301], [7.744, 2.149, 23.351], [4.242, 4.956, 23.298], [7.746, 0.802, 18.749], [7.733, 3.934, 19.799], [6.224, 3.631, 17.605], [9.482, 5.003, 21.344], [7.772, 8.942, 19.746], [9.491, 7.724, 21.537], [9.491, 1.002, 22.923], [5.991, 10.251, 21.339], [5.851, 5.117, 15.494], [0.616, 3.35, 15.25], [5.975, 10.228, 19.213], [2.456, 6.74, 14.163], [2.492, 6.25, 22.925], [5.899, 6.908, 19.006], [1.034, 5.49, 17.522], [9.481, 10.251, 21.339], [9.122, 3.786, 17.313], [7.74, 4.958, 23.306], [5.991, 5.002, 21.344], [5.993, 1.001, 22.924], [7.799, 3.169, 15.036], [5.985, 4.893, 19.186], [2.518, 6.855, 19.018], [4.242, 2.147, 23.351], [0.743, 3.587, 21.825], [9.575, 2.416, 14.614], [2.53, 4.821, 19.077], [2.49, 4.998, 21.342], [0.498, 0.99, 18.683], [4.244, 8.836, 21.822], [2.493, 2.472, 21.533], [5.992, 7.724, 21.539], [2.49, 10.247, 21.338], [4.224, 5.964, 14.554], [9.37, 4.873, 19.102], [0.74, 10.206, 23.29], [0.743, 7.399, 23.351], [4.298, 8.989, 19.665], [0.672, 9.004, 19.654], [0.743, 8.836, 21.821], [7.27, 0.04, 15.38], [7.742, 3.592, 21.828], [9.51, 10.309, 19.245], [7.744, 7.4, 23.353], [4.243, 3.587, 21.824], [0.66, 3.892, 19.575], [7.702, 5.012, 16.071], [0.744, 2.147, 23.35], [9.491, 6.253, 22.928], [5.995, 2.474, 21.539], [7.633, 5.657, 17.999], [7.72, 7.681, 18.113], [5.993, 6.252, 22.929], [9.492, 2.475, 21.537], [0.741, 4.957, 23.296], [4.433, 9.99, 14.796], [4.36, 3.606, 16.682], [4.265, 3.94, 19.783], [2.492, 7.721, 21.535], [4.644, 0.963, 18.666], [7.742, 8.841, 21.825], [9.368, 9.089, 17.657], [10.275, 9.785, 11.644], [2.568, 8.934, 17.478], [9.79, 1.436, 12.94], [2.49, 8.874, 14.849], [6.087, 8.675, 15.234], [1.209, 3.213, 11.479], [7.325, 1.866, 16.907], [2.677, 3.159, 17.726], [4.192, 5.436, 17.809], [9.605, 7.57, 12.808], [1.023, 5.55, 15.289], [4.357, 7.452, 15.915], [0.566, 2.722, 17.407], [9.41, 9.386, 15.517], [0.568, 7.786, 16.013], [9.597, 1.198, 16.129], [2.617, 10.566, 19.057], [5.718, 0.979, 14.161], [3.238, 4.408, 15.216]]}, "notes_on_the_results": {"known_limit": "Where our DFT code holds a lanthanide's 4f shell in the core, it uses pslibrary's PAW files with an added f projector. That projector was set by agreement with VASP, so a repeat in VASP isn't wholly independent. "}, "run_times": ["melt and quench of 2 cells with the learned potential PET-MAD, 64 runs (164 atoms): 2,110 to 5,670 s each on 4 vCPUs (AMD EPYC, Intel Xeon).", "r²SCAN relaxation in VASP, 128 runs (164 atoms): 1,532 to 10,243 s each on 16 vCPUs (AMD EPYC, Intel Xeon).", "HSE06 single point in VASP, 4 runs (164 atoms): 1,679 to 2,540 s each on 16 vCPUs (AMD EPYC, Intel Xeon)."]}